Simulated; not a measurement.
{"material": "amorphous SiO₂/largely crystalline HfO₂ with an oxide layer of 50% Dy and 50% Nd", "family": "dipole layers between amorphous silica and largely crystalline hafnia", "design": {"dopant": "Dy", "codopant": "Nd", "share": 50}, "added_cations_1e14_per_cm2": {"Dy": 3.63, "Nd": 3.63}, "method": "Learned potentials made this structure. NEP89 quenched the two films, and PET-MAD relaxed them, and then, with every mass set to 25 u, melted the middle of the stack at 5000 K, held it at 3200 K for 4.5 ps, cooled it to 1400 K in 9 ps and then to 100 K, and relaxed it. r²SCAN in our DFT code at 500 eV (PAW, Γ point, dipole correction) then relaxed it for up to 12 steps, towards 0.12 eV/Å. Atoms tagged 0 stayed where the potentials put them, and those tagged 2 moved as one body. The undoped stacks' and crystalline oxides' values were calculated beforehand in our DFT code, with the same PAW files. A threshold shift is the vacuum step of a blank, which is the same stack with a layer of HfO₂, less this stack's. The learned potential is poor for open 4f shells, so it melted Y in place of Dy, and only the DFT relaxation tells the two apart. There Dy is trivalent, with its 4f electrons held in the core, so their levels are left out of the gap. The learned potential is poor for open 4f shells, so it melted La in place of Nd, and only the DFT relaxation tells the two apart. There Nd is trivalent, with its 4f electrons held in the core, so their levels are left out of the gap.", "check_against_measurements": "This method missed its check: for six elements, differences between mean shifts were 0.32 V off, where 0.25 was allowed and predicting no change gives 0.44. That supports a large change's direction, and not its size. The other quantities are unchecked. Measured with Dy alone, in other stacks: about −0.25 V from a 1 nm cap, of which an unknown share reached the interface (Van Elshocht et al., Journal of Vacuum Science and Technology B 27, 209, 2009). No measured shift was compared for Nd.", "limits": "There is no silicon channel, gate metal or fixed charge, and the layer was put at the interface by hand. The potentials have no explicit long-range electrostatics. PET-MAD's energies favour large dipoles more than r²SCAN's do, so it probably exaggerates differences between layers. The slab's free faces can set its gap. The melt's height is fixed by an assumed volume for each oxide, which the added thickness mostly repeats.", "note": "This is one small glass. Its step scatters from glass to glass by 0.6 to 1.2 V, depending on the layer, so only the mean of many is a prediction. A state's shares are as our DFT code divides it among the atoms, and another division would give other shares.", "caution": "Some of these results are doubtful; see the notes after them.", "zero_of_the_shifts": "The blank only adds HfO₂ to HfO₂, which should shift nothing, yet its vacuum step lies 0.26 ± 0.05 V from that of the stack with no layer, for an unknown cause. So the zero of these shifts is unsure by about that much, and those from the blank were mostly more negative than the measured ones.", "threshold_shift_of_all_cells_V": {"mean": -0.592, "standard_error": 0.069, "cells": 128, "mean_from_the_stack_with_no_layer": -0.327}, "r2SCAN": {"vacuum_step_hafnia_less_silica_eV": -1.986, "slab_gap_eV": 4.041, "highest_filled_state_shares": {"Si": 0.0, "O": 0.95, "Hf": 0.04, "Dy": 0.0, "Nd": 0.0}, "lowest_empty_state_shares": {"Si": 0.0, "O": 0.4, "Hf": 0.58, "Dy": 0.0, "Nd": 0.02}, "threshold_shift_V": -0.106, "largest_force_left_eV_per_angstrom": 0.074, "dopants": {"Dy": {"effective_coordination_number": 5.3, "oxygen_bond_angstrom": 2.266, "share_of_its_oxygens_on_Si": 0.4, "share_of_its_oxygens_on_Hf": 0.55}, "Nd": {"effective_coordination_number": 5.18, "oxygen_bond_angstrom": 2.392, "share_of_its_oxygens_on_Si": 0.45, "share_of_its_oxygens_on_Hf": 0.59}}, "Si_O_Si_bridges": 41, "oxygens_on_one_Si": 14, "O_O_bonds": 0}, "structure_from_the_learned_potentials": {"cell_angstrom": [10.5, 10.5, 29.0], "elements": "Si O Si Si Si O O O O Si O O Si O O O O O Si O O Si O O Si Si O Si O Si O O O O Si O O Si O Si O O O Si Si O Si Si Si O Si O O O Si O O O O O O O O Si O O O O O Si O O O Hf Hf Hf Hf Hf Hf O Hf O Hf O O O O O Hf Hf O O O O Hf O O O Hf O O O O O Hf O O O O Hf Hf Hf Hf O O O O O O O O Hf O Hf O O O Hf O O O O Hf O O O O Hf O Hf O O Hf O O Dy O Nd O O Dy Nd O O O O Nd O O Dy Dy O O Nd", "tags": "11110110001110111110001100100110001001000111100100111100011001000011011112122121111121212221122221111212121121221211221111211221112211222222122211111111111111111111", "positions_angstrom": [[9.833, 8.551, 11.949], [9.214, 8.334, 10.43], [5.6, 8.625, 10.911], [2.262, 7.249, 9.532], [8.864, 7.868, 6.397], [6.138, 9.448, 12.179], [1.38, 6.087, 10.272], [5.533, 2.681, 6.735], [7.373, 4.471, 6.095], [2.384, 2.802, 8.95], [7.181, 2.754, 18.483], [9.163, 3.596, 10.31], [2.562, 6.89, 14.08], [10.433, 10.126, 8.625], [4.596, 9.564, 10.065], [8.705, 1.04, 9.84], [2.492, 8.306, 10.722], [3.32, 1.668, 9.692], [8.146, 7.522, 9.481], [9.747, 3.645, 5.446], [7.304, 3.575, 8.539], [9.928, 2.061, 5.826], [1.347, 7.048, 15.09], [8.961, 9.604, 12.793], [4.35, 5.27, 8.854], [6.373, 3.944, 7.245], [3.044, 0.097, 12.092], [0.784, 9.171, 7.613], [3.167, 4.187, 8.735], [0.027, 4.561, 16.506], [0.372, 4.402, 12.03], [6.188, 0.344, 5.716], [8.029, 0.079, 7.561], [1.421, 7.861, 8.299], [0.9, 5.892, 11.835], [2.064, 2.247, 7.487], [4.922, 0.519, 8.068], [5.45, 5.542, 11.692], [10.311, 8.581, 6.476], [8.949, 4.845, 6.227], [3.718, 6.763, 8.934], [0.77, 9.393, 12.265], [6.708, 5.501, 17.802], [8.557, 4.467, 9.112], [4.644, 0.694, 9.671], [1.906, 10.106, 6.93], [2.13, 1.106, 6.354], [10.487, 3.102, 11.136], [5.07, 1.144, 6.568], [5.334, 5.141, 7.586], [6.219, 4.297, 13.586], [6.921, 5.186, 12.361], [5.667, 1.353, 10.725], [8.196, 5.924, 9.747], [7.746, 10.481, 5.955], [3.649, 1.097, 5.77], [9.071, 6.394, 5.722], [5.18, 4.999, 10.222], [5.106, 7.169, 11.75], [9.815, 1.931, 7.455], [0.899, 1.515, 5.355], [4.725, 4.575, 12.861], [9.45, 4.824, 7.784], [9.256, 0.728, 8.394], [8.181, 7.773, 7.882], [7.981, 8.925, 5.516], [2.982, 8.356, 13.383], [10.147, 1.918, 12.198], [8.751, 1.072, 5.238], [2.378, 9.17, 12.066], [6.683, 8.035, 9.9], [1.117, 2.911, 9.965], [3.372, 0.615, 17.425], [6.981, 9.386, 23.333], [4.769, 5.536, 16.498], [8.731, 6.802, 22.234], [5.228, 1.55, 22.231], [3.353, 4.501, 19.721], [5.229, 6.8, 22.235], [1.217, 4.204, 19.659], [3.432, 7.842, 19.332], [5.258, 1.287, 20.104], [7.059, 4.517, 19.541], [5.063, 10.169, 14.738], [1.728, 0.181, 23.702], [3.654, 5.755, 18.168], [10.484, 5.393, 21.754], [1.444, 1.357, 20.124], [10.48, 9.389, 23.333], [1.729, 6.8, 22.238], [10.476, 0.143, 21.749], [2.221, 9.482, 19.721], [10.283, 3.15, 17.355], [3.477, 0.138, 21.747], [10.48, 4.136, 23.335], [6.98, 2.663, 21.943], [1.727, 2.987, 23.759], [4.857, 9.347, 19.014], [7.738, 6.591, 15.888], [1.906, 6.636, 20.135], [5.249, 4.072, 20.048], [8.731, 8.238, 23.76], [2.134, 1.402, 14.636], [5.229, 0.179, 23.704], [7.106, 0.918, 19.38], [10.48, 7.919, 21.943], [10.382, 0.627, 18.197], [4.411, 3.64, 16.12], [8.727, 0.179, 23.708], [3.403, 0.766, 19.403], [8.731, 1.551, 22.233], [3.48, 9.386, 23.332], [0.218, 9.927, 19.749], [1.729, 8.24, 23.762], [3.17, 2.758, 18.773], [8.642, 6.684, 20.113], [6.981, 0.136, 21.748], [3.479, 7.912, 21.946], [5.107, 6.933, 20.125], [8.471, 9.747, 19.26], [0.202, 9.472, 15.954], [9.036, 10.096, 17.005], [10.479, 2.671, 21.94], [0.995, 7.882, 16.853], [5.825, 7.508, 16.379], [6.98, 7.913, 21.944], [8.726, 5.429, 23.705], [10.489, 5.927, 19.571], [8.848, 1.63, 20.183], [10.306, 7.017, 12.303], [5.23, 2.987, 23.758], [3.476, 5.386, 21.752], [10.424, 2.674, 19.308], [9.156, 4.27, 19.574], [6.977, 5.387, 21.749], [3.478, 2.664, 21.944], [5.227, 5.428, 23.707], [3.478, 4.135, 23.335], [8.731, 2.987, 23.761], [1.727, 1.552, 22.23], [0.174, 8.148, 18.756], [5.23, 8.238, 23.758], [6.98, 4.135, 23.333], [1.729, 5.43, 23.714], [7.544, 7.436, 14.231], [4.77, 9.646, 16.804], [2.901, 8.192, 17.353], [4.169, 1.358, 13.462], [6.975, 0.278, 17.407], [0.238, 5.901, 17.497], [0.185, 0.532, 14.003], [7.573, 2.762, 16.159], [1.364, 4.255, 15.722], [9.048, 4.867, 15.833], [6.583, 2.735, 13.75], [6.434, 4.987, 15.066], [6.998, 7.944, 19.057], [3.945, 6.49, 14.84], [8.959, 1.0, 15.501], [2.554, 2.58, 16.521], [5.583, 8.19, 13.94], [2.203, 5.995, 12.792], [8.508, 8.09, 16.97], [7.712, 0.972, 11.749]]}, "structure_after_r2SCAN": {"cell_angstrom": [10.5, 10.5, 29.0], "elements": "Si O Si Si Si O O O O Si O O Si O O O O O Si O O Si O O Si Si O Si O Si O O O O Si O O Si O Si O O O Si Si O Si Si Si O Si O O O Si O O O O O O O O Si O O O O O Si O O O Hf Hf Hf Hf Hf Hf O Hf O Hf O O O O O Hf Hf O O O O Hf O O O Hf O O O O O Hf O O O O Hf Hf Hf Hf O O O O O O O O Hf O Hf O O O Hf O O O O Hf O O O O Hf O Hf O O Hf O O Dy O Nd O O Dy Nd O O O O Nd O O Dy Dy O O Nd", "tags": "11110110001110111110001100100110001001000111100100111100011001000011011112122121111121212221122221111212121121221211221111211221112211222222122211111111111111111111", "positions_angstrom": [[9.798, 8.631, 11.913], [9.109, 8.367, 10.432], [5.636, 8.664, 10.782], [2.271, 7.27, 9.509], [8.864, 7.868, 6.397], [6.351, 9.493, 11.94], [1.364, 6.14, 10.249], [5.533, 2.681, 6.735], [7.373, 4.471, 6.095], [2.384, 2.802, 8.95], [7.258, 3.299, 18.125], [9.166, 3.655, 10.29], [2.632, 7.127, 13.893], [10.433, 10.126, 8.625], [4.578, 9.64, 10.069], [8.69, 1.063, 9.83], [2.502, 8.409, 10.607], [3.332, 1.702, 9.687], [8.103, 7.522, 9.461], [9.747, 3.645, 5.446], [7.304, 3.575, 8.539], [9.928, 2.061, 5.826], [1.401, 7.437, 14.847], [9.002, 9.753, 12.744], [4.35, 5.27, 8.854], [6.373, 3.944, 7.245], [2.886, 0.32, 11.972], [0.784, 9.171, 7.613], [3.167, 4.187, 8.735], [0.129, 5.087, 16.151], [0.394, 4.48, 12.019], [6.188, 0.344, 5.716], [8.029, 0.079, 7.561], [1.421, 7.861, 8.299], [0.89, 5.984, 11.81], [2.064, 2.247, 7.487], [4.922, 0.519, 8.068], [5.461, 5.672, 11.631], [10.311, 8.581, 6.476], [8.949, 4.845, 6.227], [3.718, 6.763, 8.934], [0.756, 9.459, 12.122], [6.82, 6.086, 17.53], [8.539, 4.494, 9.093], [4.658, 0.75, 9.67], [1.906, 10.106, 6.93], [2.13, 1.106, 6.354], [10.489, 3.204, 11.097], [5.07, 1.144, 6.568], [5.334, 5.141, 7.586], [6.315, 4.505, 13.5], [6.958, 5.373, 12.245], [5.6, 1.434, 10.807], [8.167, 5.934, 9.737], [7.746, 10.481, 5.955], [3.649, 1.097, 5.77], [9.071, 6.394, 5.722], [5.184, 5.017, 10.214], [5.076, 7.279, 11.665], [9.815, 1.931, 7.455], [0.899, 1.515, 5.355], [4.786, 4.682, 12.821], [9.45, 4.824, 7.784], [9.256, 0.728, 8.394], [8.181, 7.773, 7.882], [7.981, 8.925, 5.516], [3.074, 8.563, 13.169], [10.111, 2.019, 12.126], [8.751, 1.072, 5.238], [2.363, 9.34, 11.892], [6.582, 7.972, 9.72], [1.13, 2.946, 9.964], [3.476, 1.136, 17.078], [7.037, 9.992, 22.939], [4.91, 5.95, 16.282], [8.787, 7.407, 21.84], [5.284, 2.156, 21.838], [3.398, 5.041, 19.369], [5.284, 7.405, 21.841], [1.268, 4.762, 19.301], [3.546, 8.42, 18.976], [5.323, 1.862, 19.717], [7.127, 5.046, 19.223], [5.129, 10.59, 14.32], [1.783, 0.786, 23.309], [3.706, 6.306, 17.849], [10.54, 5.999, 21.361], [1.499, 1.926, 19.749], [10.536, 9.994, 22.94], [1.784, 7.406, 21.845], [10.532, 0.748, 21.356], [2.302, 10.054, 19.337], [10.28, 3.691, 16.994], [3.533, 0.743, 21.354], [10.536, 4.742, 22.942], [7.036, 3.269, 21.55], [1.783, 3.592, 23.365], [5.023, 9.891, 18.646], [7.844, 7.006, 15.573], [1.96, 7.24, 19.743], [5.296, 4.617, 19.69], [8.787, 8.843, 23.367], [2.286, 1.86, 14.321], [5.284, 0.784, 23.31], [7.158, 1.445, 18.984], [10.536, 8.524, 21.55], [10.459, 1.159, 17.828], [4.489, 4.102, 15.895], [8.783, 0.785, 23.314], [3.47, 1.344, 19.038], [8.786, 2.156, 21.84], [3.536, 9.992, 22.938], [0.291, 10.484, 19.386], [1.785, 8.846, 23.368], [3.211, 3.303, 18.417], [8.694, 7.262, 19.727], [7.037, 0.742, 21.354], [3.534, 8.518, 21.552], [5.199, 7.498, 19.753], [8.511, 10.274, 18.869], [0.346, 9.914, 15.66], [9.136, 10.544, 16.667], [10.535, 3.276, 21.547], [1.147, 8.369, 16.56], [5.9, 7.996, 16.058], [7.036, 8.519, 21.551], [8.782, 6.034, 23.312], [10.539, 6.49, 19.217], [8.908, 2.165, 19.793], [10.292, 7.098, 12.277], [5.285, 3.592, 23.364], [3.532, 5.991, 21.358], [10.48, 3.226, 18.949], [9.22, 4.818, 19.247], [7.033, 5.993, 21.356], [3.534, 3.269, 21.551], [5.283, 6.033, 23.314], [3.534, 4.74, 22.942], [8.787, 3.593, 23.367], [1.782, 2.158, 21.836], [0.221, 8.714, 18.38], [5.286, 8.843, 23.365], [7.036, 4.74, 22.94], [1.785, 6.035, 23.321], [7.535, 7.689, 13.885], [4.9, 10.216, 16.437], [3.044, 8.756, 17.001], [4.204, 1.733, 13.034], [7.091, 0.844, 16.989], [0.294, 6.412, 17.16], [0.421, 0.77, 13.759], [7.904, 3.187, 15.866], [1.486, 4.762, 15.422], [9.185, 5.357, 15.429], [6.726, 2.957, 13.664], [6.587, 5.266, 14.926], [7.067, 8.449, 18.613], [4.028, 6.778, 14.633], [9.144, 1.391, 15.144], [2.658, 3.062, 16.144], [5.559, 8.497, 13.75], [2.244, 6.137, 12.692], [8.553, 8.578, 16.596], [7.759, 1.0, 11.768]]}, "notes_on_the_results": {"known_limit": "Where our DFT code holds a lanthanide's 4f shell in the core, it uses pslibrary's PAW files with an added f projector. That projector was set by agreement with VASP, so a repeat in VASP isn't wholly independent. "}, "run_times": ["melt and quench of 2 cells with the learned potential PET-MAD, 64 runs (164 atoms): 3,372 to 6,911 s each on 4 vCPUs (AMD EPYC).", "r²SCAN relaxation in our DFT code, 128 runs (164 atoms): 130 to 1,704 s each on 16 vCPUs (AMD EPYC, Intel Xeon).", "HSE06 single point in our DFT code, 4 runs (164 atoms): 450 to 790 s each on 16 vCPUs (AMD EPYC)."]}